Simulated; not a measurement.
{"formula": "InGa2Te3", "space_group": "C2/m", "property": "large polarons", "method": {"name": "r²SCAN+rVV10, by Fröhlich's model and Feynman's solution of it, from the band masses, the Born charges and the vibrations at Γ, with the response to a field in r²SCAN", "program": "dft", "known_error": "In our tests on six simple semiconductors and halides, the electrons' coupling lay within 20% of the value that follows from measurements in five (listed by Devreese, arXiv:cond-mat/0004497) and was half of it in CuCl (whose measured phonon we took from memory), and holes, edges of d or f bands and compounds of Pb, Bi or Po weren't tested."}, "notes": ["Spin–orbit coupling is left out. Where an edge is made of the levels of In or Te, other than s levels, it can change that carrier's mass severalfold, and the other values change with the mass.", "Masses are in electron masses, at the polar phonons' energy from each band edge, and α is the Fröhlich coupling. The model leaves out short-range forces, which can trap a carrier whatever its α.", "Here k is in the reciprocal vectors of the cell that is given.", "The remaining notes are on the crystal's structure and ground state.", "The gap in r²SCAN+rVV10 is typically 20 to 30% too narrow, by our tests."], "caution": "Some of these results are doubtful; see the notes after them.", "structure": {"cell": {"a": 17.896, "b": 4.152, "c": 10.808, "beta": 105.94}, "sites": [["In", "4i", 0.1398, 0, 0.4216], ["Ga", "4i", 0.243, 0, 0.2928], ["Ga", "4i", 0.4387, 0, 0.9159], ["Te", "4i", 0.1509, 0, 0.0534], ["Te", "4i", 0.1604, 0, 0.6903], ["Te", "4i", 0.4665, 0, 0.6842]], "relaxed_in": "r²SCAN+rVV10", "starting_structure": "a calculated one, made by putting other elements into a structure from the Materials Project or the Crystallography Open Database and relaxing it with the learned potential PET-OMat"}, "values": {"electron_frohlich_coupling": 0.311, "electron_polaron_binding_meV": 6.5, "electron_polaron_mass_m_e": 0.28, "hole_frohlich_coupling": null, "hole_polaron_binding_meV": null, "hole_polaron_mass_m_e": null, "mean_longitudinal_polar_phonon_meV": 21}, "ground_state": {"method": "r²SCAN+rVV10", "program": "dft", "energy_above_hull_meV_per_atom": 18, "magnetic_order": "none"}, "notes_on_the_results": {"notes": ["ε∞ is 8.81 and ε₀ is 11.1, and 1/ε∞ − 1/ε₀, as a mean over directions, is 0.0225. The longitudinal polar modes that screen most lie between 18 and 25 meV.", "Electrons, at a point near k = (0.96, 0, −0.29): the conductivity mass is 0.26, and α uses ⟨√m⟩² = 0.28. Summed over the polar modes, α is 0.31, and with a mean phonon of 21 meV the length √(ħ/2mω) is 25.4 Å. The polaron is bound by 6.5 meV, and its mass is 0.28. With the band's anisotropy, the coupling is taken to add to the polaron's mass as α = 0.35 would in a round band. By direction and band, the masses run from about 0.17 to 0.68 or more, so one mass stands for them only roughly. Another valley at a point near k = (0.46, 0.49, −0.5), 0.13 eV further from the gap, is left out.", "Holes, at the zone-boundary point k = (1, 0, −0.5): the conductivity mass is 0.46, and α uses ⟨√m⟩² = 0.82. Summed over the polar modes, α is 0.55, and with a mean phonon of 21 meV the length √(ħ/2mω) is 14.9 Å. The polaron is bound by 11.6 meV, and its mass is 0.55. With the band's anisotropy, the coupling is taken to add to the polaron's mass as α = 0.94 would in a round band. By direction and band, the masses run from about 0.17 to 27 or more, so one mass stands for them only roughly. None of these numbers for the holes counts as a value, since in some directions their band turns back short of the energy at which its mass is fitted, which can make the conductivity mass several times too light.", "With so narrow a calculated gap, ε∞ and a light band's mass can be far off, and the polarons' values with them."]}, "run_times": {"this_property": ["r²SCAN+rVV10 finite-difference Γ-point phonons with their ground state (12 atoms, 60 k-points): 1.8 min on 16 vCPUs (AMD EPYC).", "r²SCAN DFPT permittivity and Born charges with their ground state (12 atoms, 60 k-points, further k-points of its own for the field's response): 93 s on 16 vCPUs (AMD EPYC).", "r²SCAN+rVV10 single point with band energies, 4 runs (12 atoms, 24 k-points): from 10 s (bands at 45 k-points) to 25 s (bands at 197 k-points) on 16 vCPUs (Intel Xeon), summing to 72 s.", "r²SCAN+rVV10 single point with band energies, 2 runs (12 atoms, 24 k-points): 15 s (bands at 1 k-point) and 23 s (bands at 15 k-points) on 4 vCPUs (Intel Xeon).", "Together these used 75 vCPU-minutes."]}}